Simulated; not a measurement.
{"formula": "HgC10N2H8Br2", "space_group": "Cmmm", "property": "electronic permittivity and Born charges", "method": {"name": "HSE06 perturbation theory, with the ions held, on the structure from r²SCAN+rVV10", "program": "dft", "known_error": "In our tests of HSE06 on 19 crystals without moments, the electronic permittivity was typically 2% from the measured one, and at worst 35% too low, but no tested crystal was molecular or hydrogen-bonded."}, "notes": ["The indices and the reflectance, at normal incidence, hold well below the gap and above the vibrations, and the polarisability is by Clausius and Mossotti's relation. A single permittivity is a mean over directions, and the single index and the reflectance follow from the mean electronic permittivity. The principal indices are listed lowest first, and the birefringence is their spread.", "Tensors have x along a and y in the plane of a and b, and a Born tensor is that of the atom at its site's listed position, with a row for each direction of the field. An element's sites are numbered in the structure's order.", "The structure's stability wasn't tested in HSE06.", "The values leave out spin–orbit coupling.", "The remaining notes are on the crystal's structure and ground state.", "The gap in r²SCAN+rVV10 is typically 20 to 30% too narrow, by our tests."], "values": {"electronic_permittivity": 3.4, "refractive_index": 1.84, "principal_refractive_indices": [1.67, 1.846, 1.999], "birefringence": 0.329, "reflectance_below_the_gap": 0.088, "electronic_polarisability_Å3_per_formula_unit": 30.1, "electronic_permittivity_tensor": [[4.0, 0, 0], [0, 3.41, 0], [0, 0, 2.79]], "born_charges_e": [{"site": "N", "mean": -0.82, "tensor": [[-1.44, 0, 0], [0, -0.5, 0], [0, 0, -0.51]]}, {"site": "H1", "mean": 0.18, "tensor": [[0.09, 0, 0], [0.02, 0.22, 0], [0, 0, 0.25]]}, {"site": "H2", "mean": 0.14, "tensor": [[0.17, 0.01, 0], [0.06, 0.07, 0], [0, 0, 0.19]]}, {"site": "Hg", "mean": 2.82, "tensor": [[3.17, 0, 0], [0, 2.35, 0], [0, 0, 2.93]]}, {"site": "C1", "mean": 0.31, "tensor": [[0.65, 0, 0], [0, 0.25, 0], [0, 0, 0.03]]}, {"site": "C2", "mean": -0.31, "tensor": [[-0.7, 0.07, 0], [0.48, -0.11, 0], [0, 0, -0.12]]}, {"site": "C3", "mean": 0.21, "tensor": [[0.51, 0.32, 0], [-0.47, 0.1, 0], [0, 0, 0.01]]}, {"site": "Br", "mean": -1.36, "tensor": [[-0.93, 0, 0], [0, -1.5, 0], [0, 0, -1.65]]}]}, "structure": {"cell": {"a": 11.62, "b": 12.635, "c": 3.869}, "sites": [["N", "4g", 0.1966, 0, 0], ["H", "8p", 0.0846, 0.3289, 0], ["H", "8p", 0.203, 0.1625, 0], ["Hg", "2a", 0, 0, 0], ["C", "4g", 0.4364, 0, 0], ["C", "8p", 0.1263, 0.4055, 0], ["C", "8p", 0.2452, 0.4088, 0], ["Br", "4j", 0, 0.1703, 0.5]], "relaxed_in": "r²SCAN+rVV10", "starting_structure": "a measured one from the Crystallography Open Database"}, "ground_state": {"method": "r²SCAN+rVV10", "program": "dft", "energy_above_hull_meV_per_atom": 251, "magnetic_order": "none"}, "notes_on_the_results": {"notes": ["Light that passes straight through the layers has indices of 1.670 and 1.999, which differ by 0.329."]}, "run_times": {"this_property": ["HSE06 single point (23 atoms, 16 k-points): 7 s on 16 vCPUs (AMD EPYC).", "HSE06 DFPT permittivity and Born charges with their ground state (23 atoms, 16 k-points, further k-points of its own for the field's response): 41 s on 16 vCPUs (AMD EPYC).", "Together these used 13 vCPU-minutes."]}}